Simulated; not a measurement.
{"material": "amorphous SiO₂/largely crystalline HfO₂ with an oxide layer of 50% Dy and 50% Ra, at 3.6×10¹⁴ cations/cm²", "family": "thinner and thicker dipole layers between amorphous silica and largely crystalline hafnia", "design": {"dopant": "Ra", "codopant": "Dy", "share": 50, "cations": 4}, "added_cations_1e14_per_cm2": {"Dy": 1.81, "Ra": 1.81}, "method": "Learned potentials made this structure. NEP89 quenched the two films, and PET-MAD relaxed them, and then, with every mass set to 25 u, melted the middle of the stack at 5000 K, held it at 3200 K for 4.5 ps, cooled it to 1400 K in 9 ps and then to 100 K, and relaxed it. r²SCAN in our DFT code at 500 eV (PAW, Γ point, dipole correction) then relaxed it for up to 12 steps, towards 0.12 eV/Å. Atoms tagged 0 stayed where the potentials put them, and those tagged 2 moved as one body. The undoped stacks' and crystalline oxides' values were calculated beforehand in our DFT code, with the same PAW files. A threshold shift is the vacuum step of a blank, which is the same stack with a layer of HfO₂, less this stack's. The learned potential is poor for open 4f shells, so it melted Y in place of Dy, and only the DFT relaxation tells the two apart. There Dy is trivalent, with its 4f electrons held in the core, so their levels are left out of the gap. The blank's layer has as many cations as this one. What HSE06 adds to the blank is taken from a blank with eight. No cell was tested for whether bonds still join the silica to the hafnia.", "check_against_measurements": "At this dose the method failed its check. With La, Al and Y, mean shifts from the blank were 0.165 V off, where predicting no shift gives 0.166, though the three came out in the measured order. From the stack with no layer, which wasn't the check's zero, they were 0.05 V off. The measured values were interpolated or scaled from other doses, and the other elements and quantities are unchecked at this one. Measured with Dy alone, in other stacks: about −0.25 V from a 1 nm cap, of which an unknown share reached the interface (Van Elshocht et al., Journal of Vacuum Science and Technology B 27, 209, 2009). No measured shift was compared for Ra.", "limits": "There is no silicon channel, gate metal or fixed charge, and the layer was put at the interface by hand. The potentials have no explicit long-range electrostatics. PET-MAD's energies favour large dipoles more than r²SCAN's do, so it probably exaggerates differences between layers. The slab's free faces can set its gap. The melt's height is fixed by an assumed volume for each oxide, which the added thickness mostly repeats.", "note": "This is one small glass. Its step scatters from glass to glass by 0.6 to 1.2 V, depending on the layer, so only the mean of many is a prediction. A state's shares are as our DFT code divides it among the atoms, and another division would give other shares.", "caution": "Some of these results are doubtful; see the notes after them.", "zero_of_the_shifts": "The blank only adds HfO₂ to HfO₂, which should shift nothing, yet its vacuum step lies 0.21 ± 0.05 V from that of the stack with no layer, for an unknown cause. So the zero of these shifts is unsure by about that much, and those from the blank were mostly more negative than the measured ones.", "threshold_shift_of_all_cells_V": {"mean": -0.518, "standard_error": 0.079, "cells": 128, "mean_from_the_stack_with_no_layer": -0.305}, "r2SCAN": {"vacuum_step_hafnia_less_silica_eV": 0.0, "slab_gap_eV": 4.278, "highest_filled_state_shares": {"Si": 0.0, "O": 0.94, "Hf": 0.05, "Ra": 0.0, "Dy": 0.0}, "lowest_empty_state_shares": {"Si": 0.18, "O": 0.7, "Hf": 0.06, "Ra": 0.04, "Dy": 0.01}, "threshold_shift_V": -1.712, "largest_force_left_eV_per_angstrom": 2.48, "dopants": {"Dy": {"effective_coordination_number": 5.3, "oxygen_bond_angstrom": 2.27, "share_of_its_oxygens_on_Si": 0.58, "share_of_its_oxygens_on_Hf": 0.75}, "Ra": {"effective_coordination_number": 5.63, "oxygen_bond_angstrom": 2.755, "share_of_its_oxygens_on_Si": 0.55, "share_of_its_oxygens_on_Hf": 0.73}}, "Si_O_Si_bridges": 40, "oxygens_on_one_Si": 15, "O_O_bonds": 0}, "structure_from_the_learned_potentials": {"cell_angstrom": [10.5, 10.5, 29.0], "elements": "Si O Si O O O O Si Si Si O Si Si O O O O O Si O O O Si Si O O Si O O Si Si O Si O O O O O Si O O Si O O O O O Si Si O O O O Si Si O O O O O O Si Si O O O O Si O Si O O O Hf Hf O Hf Hf O Hf Hf O O O O O O O O O Hf Hf Hf O O O O O O O Hf Hf Hf Hf O O O O Hf O O O Hf O O Hf O O O O O Hf O O O O O Hf O O O O Hf O Hf Hf Hf Hf O O O O O Hf O O Ra Dy O O Dy O Ra", "tags": "111110010000110110011101010101100001001110000101001011000001110010111011222111211211211111222111121211121212111112122212112122121112111112111221111111111", "positions_angstrom": [[6.55, 6.584, 10.157], [3.91, 9.001, 19.586], [1.746, 3.981, 10.991], [4.877, 1.534, 13.231], [8.498, 9.04, 12.493], [4.228, 0.771, 6.347], [3.615, 0.023, 8.701], [0.827, 7.618, 9.691], [8.544, 1.323, 6.463], [1.654, 8.799, 6.967], [7.317, 7.693, 6.444], [6.32, 3.353, 6.499], [9.939, 4.227, 12.913], [6.847, 3.247, 10.477], [10.498, 6.438, 8.888], [7.166, 5.579, 11.256], [0.131, 3.311, 14.079], [3.289, 8.769, 6.798], [4.272, 9.977, 7.316], [6.81, 8.059, 10.771], [2.398, 1.057, 14.252], [0.429, 4.618, 11.673], [1.027, 1.058, 6.178], [6.235, 2.083, 9.561], [3.034, 5.487, 8.364], [7.061, 0.69, 9.662], [7.544, 6.204, 7.086], [10.479, 8.208, 10.864], [8.376, 9.32, 8.327], [4.976, 0.673, 11.826], [7.148, 4.06, 11.859], [3.107, 3.1, 7.473], [0.102, 6.146, 7.308], [7.594, 2.522, 5.914], [7.888, 10.376, 6.047], [8.621, 3.442, 12.302], [9.104, 5.886, 6.779], [1.35, 9.315, 8.509], [4.033, 1.077, 14.56], [9.471, 0.027, 10.497], [2.368, 7.37, 9.982], [2.081, 4.222, 8.008], [1.308, 1.248, 7.784], [0.946, 4.78, 7.001], [2.177, 1.953, 5.4], [2.184, 2.732, 11.875], [8.712, 1.345, 8.107], [6.868, 8.794, 12.242], [7.343, 9.203, 7.047], [6.665, 4.953, 6.506], [6.17, 3.975, 13.137], [1.139, 9.95, 5.92], [6.32, 10.318, 12.007], [3.404, 6.077, 9.83], [8.544, 0.18, 9.231], [5.803, 9.532, 7.439], [6.145, 2.661, 7.977], [0.892, 7.412, 6.658], [7.179, 6.339, 8.665], [9.318, 5.585, 13.492], [1.427, 3.703, 9.409], [9.807, 9.47, 11.686], [2.012, 0.276, 8.895], [4.918, 3.121, 5.662], [2.972, 5.06, 10.998], [10.025, 1.533, 5.818], [1.509, 0.624, 10.312], [8.833, 8.598, 16.227], [4.934, 1.621, 10.484], [3.613, 2.255, 6.173], [4.927, 6.485, 9.964], [9.413, 7.695, 17.468], [2.084, 9.706, 21.751], [9.09, 8.034, 22.882], [0.351, 5.598, 21.273], [0.399, 6.427, 19.359], [9.096, 2.697, 20.618], [0.58, 0.522, 18.402], [9.099, 4.608, 21.779], [3.988, 5.54, 17.357], [5.702, 7.851, 19.116], [7.34, 6.789, 23.009], [0.328, 6.169, 15.68], [7.393, 1.174, 20.474], [5.588, 1.642, 22.456], [7.629, 9.687, 16.432], [9.194, 10.236, 18.381], [5.195, 7.205, 17.214], [5.562, 1.75, 18.784], [0.382, 10.131, 12.677], [3.831, 0.307, 22.288], [7.332, 0.306, 22.3], [5.587, 8.043, 22.875], [3.856, 1.126, 20.506], [3.842, 3.673, 20.233], [0.409, 1.405, 16.568], [4.386, 10.147, 15.143], [3.842, 9.229, 23.592], [7.266, 9.095, 19.432], [9.09, 1.638, 22.472], [9.133, 8.302, 19.355], [5.498, 3.95, 15.085], [3.92, 0.358, 18.628], [3.85, 5.601, 21.272], [3.902, 6.276, 19.319], [2.089, 1.642, 22.454], [7.274, 6.462, 19.351], [2.079, 7.136, 21.075], [7.542, 3.604, 17.711], [5.526, 4.245, 17.306], [5.487, 9.865, 17.776], [2.238, 1.785, 18.714], [2.084, 2.705, 20.619], [5.601, 4.615, 21.768], [0.524, 9.088, 19.548], [0.329, 0.304, 22.299], [5.581, 7.135, 21.069], [3.84, 6.787, 23.012], [7.44, 4.294, 15.574], [0.336, 9.224, 23.6], [8.817, 2.297, 18.644], [7.252, 0.483, 18.312], [7.33, 9.227, 23.6], [4.236, 5.39, 15.297], [2.1, 4.612, 21.77], [0.341, 6.784, 23.018], [7.281, 3.776, 19.997], [7.355, 5.599, 21.271], [0.36, 3.752, 20.138], [7.936, 7.427, 15.46], [4.126, 2.411, 15.503], [5.589, 9.707, 21.74], [8.888, 5.704, 15.393], [2.166, 4.366, 17.204], [0.619, 5.59, 17.552], [1.966, 0.822, 12.222], [5.578, 2.672, 20.645], [2.086, 8.038, 22.88], [2.222, 9.85, 17.791], [2.218, 7.018, 17.428], [0.279, 1.222, 20.425], [9.093, 7.131, 21.074], [9.084, 9.702, 21.754], [2.182, 8.025, 19.195], [6.146, 8.167, 13.49], [7.231, 1.898, 16.714], [1.822, 8.558, 15.253], [1.695, 2.784, 15.68], [9.972, 9.284, 15.362], [9.282, 4.698, 17.256], [5.857, 8.603, 15.644], [3.609, 10.296, 11.901], [8.813, 1.204, 14.76]]}, "structure_after_r2SCAN": {"cell_angstrom": [10.5, 10.5, 29.0], "elements": "Si O Si O O O O Si Si Si O Si Si O O O O O Si O O O Si Si O O Si O O Si Si O Si O O O O O Si O O Si O O O O O Si Si O O O O Si Si O O O O O O Si Si O O O O Si O Si O O O Hf Hf O Hf Hf O Hf Hf O O O O O O O O O Hf Hf Hf O O O O O O O Hf Hf Hf Hf O O O O Hf O O O Hf O O Hf O O O O O Hf O O O O O Hf O O O O Hf O Hf Hf Hf Hf O O O O O Hf O O Ra Dy O O Dy O Ra", "tags": "111110010000110110011101010101100001001110000101001011000001110010111011222111211211211111222111121211121212111112122212112122121112111112111221111111111", "positions_angstrom": [[6.499, 6.713, 10.103], [4.237, 9.738, 19.218], [1.736, 4.143, 10.883], [4.811, 1.97, 12.969], [8.415, 9.283, 12.367], [4.228, 0.771, 6.347], [3.615, 0.023, 8.701], [0.652, 6.878, 10.298], [8.544, 1.323, 6.463], [1.654, 8.799, 6.967], [7.317, 7.693, 6.444], [6.32, 3.353, 6.499], [10.135, 5.084, 12.712], [7.074, 3.237, 10.494], [10.498, 6.438, 8.888], [7.0, 5.686, 11.23], [0.472, 4.426, 13.888], [3.289, 8.769, 6.798], [4.272, 9.977, 7.316], [6.756, 8.188, 10.705], [2.47, 1.578, 14.097], [0.699, 5.537, 11.339], [1.027, 1.058, 6.178], [6.327, 2.146, 9.557], [3.034, 5.487, 8.364], [7.099, 0.722, 9.712], [7.544, 6.204, 7.086], [10.355, 8.076, 11.051], [8.376, 9.32, 8.327], [4.902, 0.892, 11.739], [7.409, 4.2, 11.771], [3.107, 3.1, 7.473], [0.102, 6.146, 7.308], [7.594, 2.522, 5.914], [7.888, 10.376, 6.047], [9.091, 4.067, 11.943], [9.104, 5.886, 6.779], [1.35, 9.315, 8.509], [4.098, 1.538, 14.381], [9.591, -0.006, 10.392], [2.21, 7.104, 10.29], [2.081, 4.222, 8.008], [1.308, 1.248, 7.784], [0.946, 4.78, 7.001], [2.177, 1.953, 5.4], [1.532, 2.978, 11.919], [8.712, 1.345, 8.107], [6.81, 8.964, 12.162], [7.343, 9.203, 7.047], [6.665, 4.953, 6.506], [6.756, 3.899, 13.232], [1.139, 9.95, 5.92], [6.167, 10.449, 11.966], [3.42, 6.05, 9.835], [8.544, 0.18, 9.231], [5.803, 9.532, 7.439], [6.145, 2.661, 7.977], [0.892, 7.412, 6.658], [7.179, 6.339, 8.665], [9.33, 6.374, 13.159], [1.31, 3.795, 9.382], [9.806, 9.481, 11.635], [2.012, 0.276, 8.895], [4.918, 3.121, 5.662], [3.228, 4.806, 10.909], [10.025, 1.533, 5.818], [1.591, 0.894, 10.258], [9.229, 9.633, 16.075], [4.952, 1.786, 10.362], [3.613, 2.255, 6.173], [4.886, 6.631, 9.879], [9.515, 8.536, 17.264], [2.323, 10.447, 21.404], [9.329, 8.776, 22.534], [0.59, 6.339, 20.926], [0.604, 7.25, 19.04], [9.346, 3.412, 20.26], [0.94, 1.302, 17.922], [9.338, 5.35, 21.432], [4.14, 6.203, 17.046], [5.956, 8.503, 18.754], [7.579, 7.531, 22.662], [0.497, 7.011, 15.382], [7.681, 1.871, 20.131], [5.827, 2.384, 22.109], [7.977, 10.718, 16.125], [9.491, 11.104, 18.178], [5.39, 7.903, 16.826], [5.842, 2.485, 18.473], [0.407, 10.17, 12.601], [4.07, 1.048, 21.941], [7.571, 1.048, 21.953], [5.826, 8.784, 22.528], [4.125, 1.867, 20.168], [4.069, 4.422, 19.903], [0.769, 2.521, 16.346], [4.543, 10.596, 14.84], [4.081, 9.97, 23.244], [7.522, 9.779, 19.036], [9.329, 2.38, 22.124], [9.513, 9.215, 19.121], [5.88, 4.323, 15.116], [4.219, 1.095, 18.25], [4.089, 6.343, 20.924], [4.118, 7.051, 18.992], [2.328, 2.384, 22.106], [7.337, 6.9, 18.9], [2.318, 7.877, 20.728], [7.686, 4.729, 17.594], [5.626, 4.958, 17.28], [5.781, 10.655, 17.373], [2.538, 2.498, 18.417], [2.304, 3.445, 20.278], [5.84, 5.356, 21.421], [0.894, 9.909, 19.212], [0.568, 1.046, 21.952], [5.82, 7.876, 20.722], [4.079, 7.529, 22.665], [7.308, 5.724, 15.465], [0.575, 9.966, 23.253], [8.855, 3.126, 18.238], [7.507, 1.287, 18.036], [7.568, 9.969, 23.253], [4.17, 5.473, 15.151], [2.338, 5.354, 21.423], [0.58, 7.525, 22.671], [7.536, 4.488, 19.781], [7.594, 6.34, 20.924], [0.58, 4.511, 19.771], [8.424, 8.591, 15.052], [4.326, 2.768, 15.408], [5.828, 10.449, 21.392], [9.028, 6.718, 15.114], [2.286, 5.106, 17.094], [0.786, 6.39, 17.254], [1.819, 1.017, 12.183], [5.778, 3.419, 20.326], [2.325, 8.779, 22.533], [2.56, 10.596, 17.403], [2.452, 7.73, 17.103], [0.527, 1.99, 20.062], [9.332, 7.873, 20.726], [9.323, 10.443, 21.407], [2.498, 8.772, 18.838], [6.158, 8.309, 13.434], [7.298, 3.134, 16.21], [2.214, 9.09, 14.883], [2.183, 3.75, 15.351], [10.543, 10.349, 15.568], [9.417, 5.614, 16.932], [6.209, 9.364, 15.417], [3.511, 10.563, 11.894], [9.316, 2.203, 14.69]]}, "notes_on_the_results": {"known_limit": "Where our DFT code holds a lanthanide's 4f shell in the core, it uses pslibrary's PAW files with an added f projector. That projector was set by agreement with VASP, so a repeat in VASP isn't wholly independent. "}, "run_times": ["melt and quench of 2 cells with the learned potential PET-MAD, 64 runs (153 atoms): 2,595 to 5,361 s each on 4 vCPUs (AMD EPYC, Intel Xeon).", "r²SCAN relaxation in our DFT code, 128 runs (153 atoms): 208 to 2,687 s each on 16 vCPUs (AMD EPYC, Intel Xeon).", "HSE06 single point in our DFT code, 4 runs (153 atoms): 413 to 945 s each on 16 vCPUs (AMD EPYC, Intel Xeon)."]}